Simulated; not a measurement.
{"formula": "ZrRhPdAu", "space_group": "Pmmm", "property": "Bader charges", "method": {"name": "r²SCAN, with Bader's analysis of the density", "program": "our DFT code", "known_error": "In our tests on over 100 crystals, our DFT code's and VASP's mean charges of an element differed by 0.01 e in the median, and by about 0.3 e at most, in perchlorates, where our DFT code's match a calculation with all the electrons."}, "notes": ["A Bader charge is not an oxidation state: in a salt it's usually smaller, and in an alloy it also counts how the atoms share the space.", "Our own script averages the atoms' charges, and gives any maximum of the density on a bond between two like atoms of a non-metal or metalloid to those atoms.", "Electrons between the atoms, as in an electride, count as an atom's unless the density has a maximum there.", "The values leave out spin–orbit coupling."], "values": {"mean_charges_e": {"Zr": 1.82, "Rh": -0.6, "Pd": -0.49, "Au": -0.73}, "mean_basin_volumes_Å3": {"Zr": 12.3, "Rh": 17.2, "Pd": 16.6, "Au": 19.0}}, "structure": {"cell": {"a": 3.828, "b": 4.014, "c": 4.239}, "sites": [["Zr", "1a", 0, 0, 0], ["Rh", "1f", 0.5, 0.5, 0], ["Pd", "1d", 0.5, 0, 0.5], ["Au", "1g", 0, 0.5, 0.5]], "relaxed_in": "r²SCAN", "starting_structure": "a calculated one from the Alexandria database"}, "ground_state": {"method": "r²SCAN", "program": "our DFT code", "energy_above_hull_meV_per_atom": 0, "magnetic_order": "none"}, "run_times": {"this_property": ["Our DFT code, r²SCAN single point with Bader charges (4 atoms, 3,168 k-points): 32 s on 4 vCPUs (AMD EPYC)."]}}